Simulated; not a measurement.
{"formula": "Y2VPt3Si4", "space_group": "P-4m2", "property": "Bader charges", "method": {"name": "r²SCAN, with Bader's analysis of the density", "program": "our DFT code", "known_error": "In our tests on over 100 crystals, our DFT code's and VASP's mean charges of an element differed by 0.01 e in the median, and by about 0.3 e at most, in perchlorates, where our DFT code's match a calculation with all the electrons."}, "notes": ["Sites are numbered by element in the order of the structure's list, and are given only where an element's atoms differ by 0.05 e or more.", "A Bader charge is not an oxidation state: in a salt it's usually smaller, and in an alloy it also counts how the atoms share the space.", "Our own script averages the atoms' charges, and gives any maximum of the density on a bond between two like atoms of a non-metal or metalloid to those atoms.", "Electrons between the atoms, as in an electride, count as an atom's unless the density has a maximum there.", "The values leave out spin–orbit coupling.", "The remaining notes are on the crystal's structure and ground state.", "r²SCAN can give a metal moments that are too large, or that the real one lacks, and can choose the wrong order."], "structure": {"cell": {"a": 4.123, "c": 10.14}, "sites": [["Y", "2g", 0, 0.5, 0.2534], ["V", "1a", 0, 0, 0], ["Pt", "1b", 0.5, 0.5, 0], ["Pt", "2g", 0, 0.5, 0.6241], ["Si", "1c", 0.5, 0.5, 0.5], ["Si", "1d", 0, 0, 0.5], ["Si", "2g", 0, 0.5, 0.8626]], "relaxed_in": "r²SCAN", "starting_structure": "a calculated one from the Alexandria database"}, "values": {"mean_charges_e": {"Y": 1.79, "V": 0.86, "Pt": -2.16, "Si": 0.51}, "charges_of_unlike_sites_e": {"Pt1": -1.72, "Pt2": -2.39, "Si1": 1.12, "Si2": 1.13, "Si3": -0.1}, "mean_basin_volumes_Å3": {"Y": 15.0, "V": 12.1, "Pt": 25.3, "Si": 13.6}}, "ground_state": {"method": "r²SCAN", "program": "our DFT code", "energy_above_hull_meV_per_atom": 19, "magnetic_order": "antiferromagnetic"}, "run_times": {"this_property": ["Our DFT code, r²SCAN single point with Bader charges (20 atoms, 288 k-points, spin-polarised): 86 s on 16 vCPUs (AMD EPYC)."]}}